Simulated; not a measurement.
{"formula": "ZrPt5P", "space_group": "P4/mmm", "property": "electric field gradients and quadrupole couplings", "method": {"name": "r²SCAN", "program": "dft", "known_error": "In our tests on 74 crystals, 83 quadrupole couplings of various elements lay typically 10% from the measured ones, and within 25% four times in five, though small ones can be far off."}, "notes": ["The gradients are for atoms at rest. Vzz is the tensor's principal value of largest size. A coupling is the size of eQVzz/h, for the isotope's tabulated quadrupole moment Q (Stone, IAEA, INDC(NDS)-0833, 2021). A site's number counts its element's sites in the structure's order.", "Spin–orbit coupling is left out, which can move the gradients at and beside Pt. In our tests it moved some heavy elements' by next to nothing, and Bi's in Bi₂Se₃ by over half."], "caution": "Some of these results are doubtful; see the notes after them.", "values": {"sites": {"Zr": {"Vzz_1e21_V_per_m2": 0.03}, "Pt1": {"Vzz_1e21_V_per_m2": null}, "Pt2": {"Vzz_1e21_V_per_m2": null}, "P": {"Vzz_1e21_V_per_m2": 2.56, "asymmetry": 0.0}}}, "structure": {"cell": {"a": 3.999, "c": 6.963}, "sites": [["Zr", "1a", 0, 0, 0], ["Pt", "1c", 0.5, 0.5, 0], ["Pt", "4i", 0, 0.5, 0.2932], ["P", "1d", 0.5, 0.5, 0.5]], "relaxed_in": "r²SCAN", "starting_structure": "a calculated one, made by putting other elements into a structure from the Materials Project or the Crystallography Open Database and relaxing it with the learned potential PET-OMat"}, "ground_state": {"method": "r²SCAN", "program": "dft", "energy_above_hull_meV_per_atom": 2, "magnetic_order": "none"}, "notes_on_the_results": {"notes": ["In 10²¹ V/m², Vzz comes out as −6.2 (asymmetry 0.00) at Pt1 and +3.35 (asymmetry 0.71) at Pt2. That isn't given as a value, since it's what is left of large parts that cancel, on which our codes have disagreed.", "At Zr, a coarser mesh of k-points changes the gradient by 25%.", "At P, a coarser mesh of k-points may change the gradient by up to a quarter, or by 0.04 × 10²¹ V/m² where it is small.", "At Zr the asymmetry comes out as 0.00, with Vzz along c, and 91Zr's coupling and highest NQR line as 0.125 and 0.037 MHz. Only Vzz is given as a value, and it shows only that the gradient is near zero, since in a metal so small a one may be mostly the k-mesh's noise."]}, "run_times": {"this_property": ["r²SCAN single point with electric field gradients (7 atoms, 3,584 k-points): 12 s on 16 vCPUs (AMD EPYC).", "r²SCAN single point with electric field gradients (7 atoms, 1,690 k-points): 20 s on 4 vCPUs (AMD EPYC).", "Together these used 4.5 vCPU-minutes."]}}